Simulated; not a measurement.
{"formula": "Rb8In11", "space_group": "R-3c", "property": "orbital make-up of the electronic states", "method": {"name": "r²SCAN, with Löwdin's projections of the states", "program": "our DFT code", "known_error": "In our tests on 61 crystals, our DFT code and VASP agreed within 0.05 eV on a centre and 1 point on a share nine times in ten, but another choice of orbitals often changes a share by 10 to 60% of itself, and typically moves a centre by 0.1 eV, or by 0.3 for an early metal's d and 0.7 for a metal's p."}, "notes": ["Our DFT code projects the states on free atoms' orbitals, made orthogonal by Löwdin's method, and our own script averages over energy, so counts and shares are approximate.", "A shell's centre is the mean energy of the middle 80% of its filled states, over all its element's atoms, and its marks are the means around their 10% and 90% points. Its count includes its share of the bonds, so a formally empty shell has one too.", "Energies are from the Fermi level, and states are counted down to −17 eV. A shell may have gaps between its marks, so its centre is a mean and needn't be a level. Weight in a distant band can pull a mark far out, and the centre too.", "Densities of states are of both spins, and are converged to about 5%, except beside narrow peaks and in dips. Those at the Fermi level are averaged over about 0.1 eV, so beside a steep edge they take in its tail.", "The empty d shell of Rb isn't projected on, though those of Ca, Sr and Ba are. So the other atoms' figures take in part of that weight, and can read up to about a fifth higher than they would beside one of those three.", "The rest of the states lies in shells that aren't named, such as most elements' outer s, or in no orbital, as between the atoms. Most metals' empty p shells aren't projected on, so their neighbours' counts and shares take in part of that weight.", "These states are calculated without spin–orbit coupling, which would split In 5p and Rb 4p."], "caution": "The crystal's structure or ground state is in some doubt; see the notes after the results.", "values": {"filled_shells": {"Rb 4p": {"electrons_per_atom": 6.0, "centre_eV": -13.24, "lower_mark_eV": -13.4, "upper_mark_eV": -13.1}, "In 5s": {"electrons_per_atom": 1.3, "centre_eV": -5.07, "lower_mark_eV": -8.1, "upper_mark_eV": -2.2}, "In 5p": {"electrons_per_atom": 2.1, "centre_eV": -2.43, "lower_mark_eV": -7.0, "upper_mark_eV": -1.0}}, "states_at_the_fermi_level_per_eV_per_atom": 0.24, "mean_states_per_eV_per_atom_in_ranges_from_the_fermi_level": {"−1.5 to 0 eV": 0.49, "−0.3 to 0 eV": 0.15, "0 to 0.3 eV": 0.44, "0 to 1.5 eV": 0.58}, "shares_at_the_fermi_level_percent": {"In 5p": 65, "In 5s": 7, "the rest": 28}, "states_at_the_fermi_level_per_eV_per_atom_of_its_element": {"In 5s": 0.028, "In 5p": 0.27}}, "structure": {"cell": {"a": 10.339, "c": 52.583}, "sites": [["Rb", "12c", 0, 0, 0.0792], ["Rb", "36f", 0.0323, 0.4005, 0.3115], ["In", "12c", 0, 0, 0.2019], ["In", "18e", 0.2017, 0, 0.25], ["In", "36f", 0.0069, 0.2833, 0.7205]], "relaxed_in": "r²SCAN", "starting_structure": "a calculated one from the Materials Project"}, "ground_state": {"method": "r²SCAN", "program": "our DFT code", "energy_above_hull_meV_per_atom": 0, "magnetic_order": "ferromagnetic", "kind_of_order_is_decided_in_this_method": false}, "notes_on_the_results": {"notes": ["Within 1.5 eV of the Fermi level the density of states, per eV and atom and averaged over about 0.1 eV, is highest (1.36) at −1.30 eV. It stays above half of that from −1.68 to −0.93 eV, which reaches beyond those 1.5 eV. Unaveraged, it is under 0.002, as in a gap or a very light band, from about −0.85 to −0.50 eV.", "The remaining notes are on the crystal's structure and ground state.", "The magnetic order is undecided, since the lowest states are too close to rank with confidence. DFT often gives a metal weak moments that the real one lacks, so this one's may not be real.", "The ground state's Fermi level lies about 0.5 eV above a gap of about 0.3 eV, with 2 electrons between them for every 38 atoms."]}, "run_times": {"this_property": ["Our DFT code, r²SCAN single point with density of states (38 atoms, 4×4×4 k-mesh, 8×8×8 k-mesh for the density of states, spin-polarised): 18 min on 16 vCPUs (Intel Xeon)."]}}